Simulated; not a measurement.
{"material": "amorphous SiO₂/largely crystalline HfO₂ with an oxide layer of 75% Rb and 25% Nb", "family": "dipole layers between amorphous silica and largely crystalline hafnia", "design": {"dopant": "Nb", "codopant": "Rb", "share": 75}, "added_cations_1e14_per_cm2": {"Nb": 1.81, "Rb": 5.44}, "method": "Learned potentials made this structure. NEP89 quenched the two films, and PET-MAD relaxed them, and then, with every mass set to 25 u, melted the middle of the stack at 5000 K, held it at 3200 K for 4.5 ps, cooled it to 1400 K in 9 ps and then to 100 K, and relaxed it. r²SCAN at 500 eV (PAW, Γ point, dipole correction) then relaxed it for up to 12 steps, towards 0.12 eV/Å. Atoms tagged 0 stayed where the potentials put them, and those tagged 2 moved as one body. The undoped stacks' and crystalline oxides' values were calculated beforehand in the DFT code, with the same PAW files. A threshold shift is the vacuum step of a blank, which is the same stack with a layer of HfO₂, less this stack's.", "check_against_measurements": "This method missed its check: for six elements, differences between mean shifts were 0.32 V off, where 0.25 was allowed and predicting no change gives 0.44. That supports a large change's direction, and not its size. The other quantities are unchecked. No measured shift was compared for Nb. No measured shift was compared for Rb.", "limits": "There is no silicon channel, gate metal or fixed charge, and the layer was put at the interface by hand. The potentials have no explicit long-range electrostatics. PET-MAD's energies favour large dipoles more than r²SCAN's do, so it probably exaggerates differences between layers. The slab's free faces can set its gap. The melt's height is fixed by an assumed volume for each oxide, which the added thickness mostly repeats.", "note": "This is one small glass. Its step scatters from glass to glass by 0.6 to 1.2 V, depending on the layer, so only the mean of many is a prediction. A state's shares are as the DFT code divides it among the atoms, and another division would give other shares.", "zero_of_the_shifts": "The blank only adds HfO₂ to HfO₂, which should shift nothing, yet its vacuum step lies 0.26 ± 0.05 V from that of the stack with no layer, for an unknown cause. So the zero of these shifts is unsure by about that much, and those from the blank were mostly more negative than the measured ones.", "threshold_shift_of_all_cells_V": {"mean": -1.664, "standard_error": 0.115, "cells": 126, "mean_from_the_stack_with_no_layer": -1.396}, "r2SCAN": {"vacuum_step_hafnia_less_silica_eV": 0.605, "slab_gap_eV": 3.21, "highest_filled_state_shares": {"Si": 0.0, "O": 0.91, "Hf": 0.06, "Nb": 0.0, "Rb": 0.03}, "lowest_empty_state_shares": {"Si": 0.2, "O": 0.67, "Hf": 0.01, "Nb": 0.0, "Rb": 0.12}, "threshold_shift_V": -2.697, "largest_force_left_eV_per_angstrom": 1.248, "dopants": {"Nb": {"effective_coordination_number": 4.0, "oxygen_bond_angstrom": 1.889, "share_of_its_oxygens_on_Si": 0.11, "share_of_its_oxygens_on_Hf": 0.56}, "Rb": {"effective_coordination_number": 4.26, "oxygen_bond_angstrom": 2.809, "share_of_its_oxygens_on_Si": 0.26, "share_of_its_oxygens_on_Hf": 0.58}}, "Si_O_Si_bridges": 47, "oxygens_on_one_Si": 2, "O_O_bonds": 0}, "structure_from_the_learned_potentials": {"cell_angstrom": [10.5, 10.5, 30.0], "elements": "Si O Si Si Si O O O O Si O O Si O O O O O Si O O Si O O Si Si O Si O Si O O O O Si O O Si O Si O O O Si Si O Si Si Si O Si O O O Si O O O O O O O O Si O O O O O Si O O O Hf Hf Hf Hf Hf Hf O Hf O Hf O O O O O Hf Hf O O O O Hf O O O Hf O O O O O Hf O O O O Hf Hf Hf Hf O O O O O O O O Hf O Hf O O O Hf O O O O Hf O O O O Hf O Hf O O Hf O O O Nb O Rb O O O O O Rb Rb Rb Nb Rb Rb", "tags": "1111011000111011111000110010011000100100011110010011110001100100001101111212212111112121222112222111121212112122121122111121122111221122222212221111111111111111", "positions_angstrom": [[9.267, 8.442, 12.049], [6.964, 10.174, 11.259], [6.449, 7.533, 12.152], [2.168, 7.081, 9.719], [8.864, 7.868, 6.612], [9.33, 10.098, 12.206], [1.221, 5.759, 9.999], [5.533, 2.681, 6.949], [7.373, 4.471, 6.309], [2.384, 2.802, 9.165], [2.237, 9.319, 13.427], [9.467, 4.2, 10.537], [4.998, 4.86, 12.083], [10.433, 10.126, 8.84], [4.442, 10.108, 10.734], [8.844, 1.194, 10.086], [9.12, 8.101, 10.465], [3.189, 1.671, 9.974], [7.88, 7.436, 9.646], [9.747, 3.645, 5.66], [7.304, 3.575, 8.753], [9.928, 2.061, 6.04], [6.518, 7.759, 10.523], [0.1, 7.867, 12.671], [4.35, 5.27, 9.069], [6.373, 3.944, 7.46], [2.173, 6.627, 13.472], [0.784, 9.171, 7.828], [3.167, 4.187, 8.95], [2.062, 5.035, 13.309], [0.882, 4.525, 12.303], [6.188, 0.344, 5.93], [8.029, 0.079, 7.776], [1.421, 7.861, 8.513], [0.555, 4.478, 10.726], [2.064, 2.247, 7.701], [4.922, 0.519, 8.283], [6.127, 2.127, 12.058], [10.311, 8.581, 6.691], [8.949, 4.845, 6.442], [3.718, 6.763, 9.148], [1.818, 4.318, 14.719], [2.013, 2.085, 16.945], [8.514, 4.535, 9.28], [4.598, 0.922, 9.8], [1.906, 10.106, 7.145], [2.13, 1.106, 6.568], [8.281, 0.584, 11.459], [5.07, 1.144, 6.783], [5.334, 5.141, 7.8], [5.483, 10.046, 11.958], [5.458, 8.678, 12.781], [5.691, 1.936, 10.497], [7.77, 5.852, 9.768], [7.746, 10.481, 6.17], [3.649, 1.097, 5.984], [9.071, 6.394, 5.937], [5.071, 4.91, 10.478], [5.829, 3.574, 12.637], [9.815, 1.931, 7.669], [0.899, 1.515, 5.569], [5.346, 0.913, 12.87], [9.45, 4.824, 7.999], [9.256, 0.728, 8.608], [8.181, 7.773, 8.097], [7.981, 8.925, 5.73], [3.503, 4.617, 12.632], [7.732, 1.873, 12.294], [8.751, 1.072, 5.453], [1.76, 8.025, 12.707], [7.943, 7.79, 12.762], [1.134, 3.088, 10.116], [1.815, 9.123, 20.483], [7.111, 9.168, 24.118], [5.274, 7.632, 19.256], [8.861, 6.584, 23.019], [5.358, 1.332, 23.017], [3.585, 4.965, 20.364], [5.359, 6.581, 23.02], [8.793, 6.334, 20.849], [7.217, 4.784, 20.374], [6.872, 5.347, 15.572], [8.689, 2.092, 18.707], [3.589, 6.307, 18.902], [1.858, 10.463, 24.488], [7.0, 3.402, 18.76], [0.114, 5.175, 22.54], [7.104, 6.047, 18.774], [0.11, 9.17, 24.119], [1.859, 6.582, 23.024], [0.106, 10.424, 22.535], [1.97, 1.121, 20.854], [1.904, 6.268, 20.925], [3.607, 10.419, 22.533], [0.11, 3.918, 24.121], [7.11, 2.445, 22.729], [1.857, 2.768, 24.544], [5.367, 6.306, 20.83], [8.984, 7.707, 19.182], [3.753, 0.979, 18.883], [9.056, 3.842, 20.154], [8.861, 8.019, 24.546], [10.051, 3.678, 17.057], [5.359, 10.46, 24.489], [7.131, 10.116, 20.47], [0.11, 7.701, 22.729], [1.672, 3.843, 20.126], [10.482, 8.993, 18.76], [8.857, 10.461, 24.493], [3.599, 10.136, 20.431], [8.861, 1.333, 23.018], [3.61, 9.168, 24.117], [0.102, 10.313, 20.365], [1.859, 8.022, 24.547], [5.339, 1.07, 20.96], [0.074, 1.95, 14.701], [7.111, 10.418, 22.533], [3.609, 7.694, 22.731], [8.927, 9.059, 20.715], [0.117, 6.38, 18.931], [5.338, 9.039, 20.756], [5.376, 2.322, 19.376], [0.109, 2.452, 22.726], [2.095, 2.19, 19.03], [8.617, 7.58, 16.963], [7.11, 7.695, 22.73], [8.856, 5.21, 24.49], [1.852, 7.689, 18.856], [8.779, 1.068, 20.759], [1.89, 7.866, 17.002], [5.36, 2.768, 24.543], [3.606, 5.167, 22.537], [0.124, 5.1, 20.445], [5.422, 3.798, 20.76], [7.107, 5.169, 22.535], [3.608, 2.445, 22.729], [5.357, 5.21, 24.493], [3.608, 3.917, 24.12], [8.861, 2.769, 24.546], [1.857, 1.334, 23.015], [3.774, 3.517, 18.839], [5.36, 8.02, 24.544], [7.11, 3.916, 24.118], [1.859, 5.211, 24.5], [5.582, 7.548, 17.028], [0.197, 1.362, 18.992], [0.797, 3.046, 15.91], [3.718, 8.83, 18.835], [3.378, 9.826, 16.106], [2.252, 7.881, 11.116], [7.112, 8.63, 19.008], [8.68, 1.295, 17.005], [6.885, 0.89, 18.924], [5.782, 6.156, 12.632], [6.857, 10.057, 16.576], [7.957, 2.998, 15.025], [10.428, 9.646, 16.029], [7.109, 6.502, 16.9], [1.462, 1.173, 12.418], [3.586, 5.82, 16.214]]}, "structure_after_r2SCAN": {"cell_angstrom": [10.5, 10.5, 30.0], "elements": "Si O Si Si Si O O O O Si O O Si O O O O O Si O O Si O O Si Si O Si O Si O O O O Si O O Si O Si O O O Si Si O Si Si Si O Si O O O Si O O O O O O O O Si O O O O O Si O O O Hf Hf Hf Hf Hf Hf O Hf O Hf O O O O O Hf Hf O O O O Hf O O O Hf O O O O O Hf O O O O Hf Hf Hf Hf O O O O O O O O Hf O Hf O O O Hf O O O O Hf O O O O Hf O Hf O O Hf O O O Nb O Rb O O O O O Rb Rb Rb Nb Rb Rb", "tags": "1111011000111011111000110010011000100100011110010011110001100100001101111212212111112121222112222111121212112122121122111121122111221122222212221111111111111111", "positions_angstrom": [[9.342, 8.537, 12.042], [6.966, 10.228, 11.257], [6.548, 7.56, 12.169], [2.164, 7.053, 9.706], [8.864, 7.868, 6.612], [9.328, 10.19, 12.204], [1.188, 5.75, 9.941], [5.533, 2.681, 6.949], [7.373, 4.471, 6.309], [2.384, 2.802, 9.165], [2.48, 9.378, 13.277], [9.488, 4.175, 10.539], [5.032, 4.934, 12.0], [10.433, 10.126, 8.84], [4.468, 10.091, 10.724], [8.817, 1.229, 10.059], [9.179, 8.145, 10.46], [3.173, 1.639, 9.938], [7.938, 7.456, 9.666], [9.747, 3.645, 5.66], [7.304, 3.575, 8.753], [9.928, 2.061, 6.04], [6.588, 7.792, 10.537], [0.202, 8.053, 12.66], [4.35, 5.27, 9.069], [6.373, 3.944, 7.46], [2.19, 6.725, 13.476], [0.784, 9.171, 7.828], [3.167, 4.187, 8.95], [2.166, 5.129, 13.297], [0.909, 4.643, 12.322], [6.188, 0.344, 5.93], [8.029, 0.079, 7.776], [1.421, 7.861, 8.513], [0.575, 4.492, 10.765], [2.064, 2.247, 7.701], [4.922, 0.519, 8.283], [6.079, 2.164, 12.057], [10.311, 8.581, 6.691], [8.949, 4.845, 6.442], [3.718, 6.763, 9.148], [2.266, 4.324, 14.632], [2.642, 2.712, 16.926], [8.529, 4.526, 9.297], [4.595, 0.914, 9.803], [1.906, 10.106, 7.145], [2.13, 1.106, 6.568], [8.27, 0.655, 11.46], [5.07, 1.144, 6.783], [5.334, 5.141, 7.8], [5.491, 10.052, 11.966], [5.546, 8.697, 12.807], [5.651, 1.963, 10.492], [7.843, 5.872, 9.789], [7.746, 10.481, 6.17], [3.649, 1.097, 5.984], [9.071, 6.394, 5.937], [5.202, 4.927, 10.401], [5.7, 3.59, 12.641], [9.815, 1.931, 7.669], [0.899, 1.515, 5.569], [5.329, 0.927, 12.862], [9.45, 4.824, 7.999], [9.256, 0.728, 8.608], [8.181, 7.773, 8.097], [7.981, 8.925, 5.73], [3.478, 4.868, 12.31], [7.692, 1.947, 12.277], [8.751, 1.072, 5.453], [1.865, 8.091, 12.665], [8.038, 7.854, 12.761], [1.163, 3.101, 10.143], [3.161, 9.149, 20.329], [8.435, 9.207, 23.965], [6.633, 7.663, 19.055], [10.185, 6.623, 22.866], [6.682, 1.371, 22.863], [4.881, 4.999, 20.215], [6.683, 6.62, 22.867], [10.114, 6.382, 20.685], [8.456, 4.88, 20.248], [7.972, 5.533, 15.181], [9.977, 2.213, 18.858], [4.924, 6.342, 18.76], [3.182, 10.502, 24.334], [8.269, 3.47, 18.673], [1.438, 5.214, 22.387], [8.443, 6.107, 18.63], [1.434, 9.21, 23.966], [3.183, 6.621, 22.87], [1.43, 10.464, 22.382], [3.319, 1.154, 20.688], [3.217, 6.321, 20.752], [4.931, 10.459, 22.379], [1.434, 3.957, 23.968], [8.434, 2.484, 22.576], [3.181, 2.808, 24.391], [6.738, 6.33, 20.651], [10.301, 7.741, 19.008], [5.003, 1.051, 18.626], [10.372, 3.89, 20.005], [10.185, 8.058, 24.393], [10.359, 4.461, 16.563], [6.683, 10.5, 24.336], [8.428, 10.139, 20.321], [1.434, 7.74, 22.576], [2.969, 3.91, 19.95], [11.82, 9.02, 18.601], [10.181, 10.5, 24.34], [4.912, 10.209, 20.249], [10.185, 1.372, 22.865], [4.934, 9.207, 23.964], [1.463, 10.313, 20.247], [3.183, 8.061, 24.394], [6.65, 1.095, 20.763], [0.325, 2.386, 14.416], [8.435, 10.457, 22.38], [4.933, 7.733, 22.578], [10.248, 9.114, 20.545], [1.45, 6.421, 18.771], [6.656, 9.068, 20.573], [6.636, 2.377, 19.224], [1.433, 2.492, 22.573], [3.333, 2.296, 18.789], [9.91, 7.642, 16.768], [8.434, 7.734, 22.576], [10.18, 5.25, 24.337], [3.192, 7.711, 18.732], [10.035, 1.128, 20.666], [3.264, 7.84, 16.862], [6.684, 2.808, 24.39], [4.93, 5.207, 22.384], [1.444, 5.179, 20.309], [6.672, 3.826, 20.618], [8.431, 5.208, 22.382], [4.932, 2.484, 22.576], [6.681, 5.249, 24.34], [4.932, 3.956, 23.967], [10.185, 2.808, 24.393], [3.181, 1.373, 22.862], [5.08, 3.587, 18.649], [6.684, 8.059, 24.39], [8.434, 3.956, 23.965], [3.183, 5.251, 24.346], [7.009, 7.517, 16.897], [1.459, 1.406, 19.003], [0.952, 3.176, 15.947], [5.059, 8.874, 18.665], [5.033, 9.508, 15.989], [2.276, 7.867, 11.072], [8.453, 8.71, 18.847], [10.372, 1.773, 16.959], [8.257, 0.953, 18.719], [5.899, 6.158, 12.603], [8.692, 10.054, 16.416], [8.28, 3.039, 15.003], [11.953, 9.543, 15.898], [8.505, 6.397, 16.677], [1.891, 1.378, 12.563], [4.495, 5.454, 16.168]]}, "run_times": ["melt and quench of 2 cells with the learned potential PET-MAD, 64 runs (160 atoms): 2,134 to 6,205 s each on 4 vCPUs (AMD EPYC, Intel Xeon).", "r²SCAN relaxation, 126 runs (160 atoms): 122 to 906 s each on 16 vCPUs (AMD EPYC, Intel Xeon).", "HSE06 single point, 4 runs (160 atoms): 405 to 897 s each on 16 vCPUs (AMD EPYC, Intel Xeon)."]}